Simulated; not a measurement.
{"formula": "Sr3Co2Sn7", "space_group": "Cmmm", "property": "magnetic ground state among collinear orders", "method": {"name": "r²SCAN", "program": "dft", "known_error": "On metals of V to Ni other than oxides and halides in our tests, it told rightly whether a magnet has a net moment or is an antiferromagnet in 82 of 96, made strong magnets' net moments 14% too large on average, and gave moments to 13 of 22 that have no magnetic order. Its competing phases and elements may have used any of our builds. Put on one zero, their energies agreed within 0.13 meV per atom in nine of ten, but about one magnetic run in fifty ended in another state."}, "notes": ["The moments are spins alone, and a site's is that within a sphere whose radius is about 0.4 of its atom's shortest bond.", "The values with spin–orbit coupling rest on a further run, with no atom moved and the spins started along c. All the others leave it out.", "r²SCAN puts the magnetic metals Cr, Fe and Co too low in energy beside many of their compounds, so one that has been made can seem unstable, most of all where that element is among its competing phases. r²SCAN puts grey tin, the reference for Sn, about 0.1 eV per atom too far below white tin, the metal (against the real difference in Mehl et al., arXiv:2010.07168). So a metal's formation energy can be about 0.1 eV too high for each Sn atom, as our fit to measured intermetallics also finds, with a wide scatter. That changes its energy above the hull only where elemental Sn is a competing phase.", "Plain r²SCAN's moments in the antiferromagnetic metals that we tested were about right where the measured ones are large, but 1 to 2 μB too high where those are about 2 μB or less. Plain r²SCAN also gives moments, small or large, to many metals that have no magnetic order."], "caution": "Some of these results are doubtful; see the notes after them.", "values": {"magnetic_order": "antiferromagnetic", "kind_of_order_is_decided_in_this_method": true, "net_moment_μB_per_formula_unit": 0.0, "site_moments_μB": {"Co": [1.03, -1.03]}, "with_spin_orbit": {"sizes_of_spin_moments_μB": {"Co": 1.06}}, "without_it_on_the_same_k_points": {"sizes_of_spin_moments_μB": {"Co": 1.06}}, "list_of_orders": [{"order": "the ground state's order (spins opposed in none of the Co–Co pairs at 4.66 Å, all at 4.72 Å, all at 7.06 Å and all at 7.25 Å)", "energy_meV_per_magnetic_atom": -10.5}, {"order": "spins opposed in all of the Co–Co pairs at 4.66 Å, none at 4.72 Å, all at 7.06 Å and half at 7.25 Å", "energy_meV_per_magnetic_atom": -3.2}, {"order": "spins opposed in none of the Co–Co pairs at 4.66 Å, all at 4.72 Å, all at 7.06 Å and none at 7.25 Å", "energy_meV_per_magnetic_atom": -1.6}, {"order": "spins opposed in none of the Co–Co pairs at 4.66 Å, all at 4.72 Å, none at 7.06 Å and all at 7.25 Å", "energy_meV_per_magnetic_atom": -1.4}, {"order": "parallel spins", "energy_meV_per_magnetic_atom": 0}]}, "structure": {"cell": {"a": 4.669, "b": 27.87, "c": 4.725}, "sites": [["Sr", "2a", 0, 0, 0], ["Sr", "4j", 0, 0.3156, 0.5], ["Co", "4i", 0, 0.1272, 0], ["Sn", "2c", 0.5, 0, 0.5], ["Sn", "4i", 0, 0.2171, 0], ["Sn", "4i", 0, 0.4088, 0], ["Sn", "4j", 0, 0.0892, 0.5]], "relaxed_in": "r²SCAN", "starting_structure": "a calculated one from the Alexandria database"}, "ground_state": {"method": "r²SCAN", "program": "dft", "energy_above_hull_meV_per_atom": 92}, "notes_on_the_results": {"notes": ["By their coarse meshes of k-points, the list's energies can be several meV off.", "Spins are parallel out to 4.67 Å, and opposed in all of the Co–Co pairs at 4.73 Å and in all at 6.64 Å.", "This is the lowest state found from 13 collinear starts. The list's distances and energies, per Co, are from rougher runs with fewer k-points, on the structure relaxed from parallel spins. With the two compared states relaxed and with the full k-points, this state lies 18.4 meV per Co below parallel spins. The list leaves out further states, from +4.4 up."]}}